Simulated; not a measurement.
{"formula": "MgHfZr2", "space_group": "R-3m", "property": "plasma frequency and Fermi velocity", "method": {"name": "r²SCAN", "program": "The DFT code and BoltzTraP2 26.3.1", "known_error": "In our tests on 28 metals, its plasma frequencies missed the measured ones by 13% in the median and were mostly too high, most of all in the magnets Fe and FeSn, at 1.7 and 2.6 times the measured."}, "notes": ["BoltzTraP2 interpolated the bands from 264 irreducible k-points. The sums over the Fermi surface are at 300 K, without spin–orbit coupling. The plasma frequency is Drude's, unscreened. All electrons are taken to have one mean free path λ, which isn't calculated. Correlations that make electrons heavier are left out."], "structure": {"cell": {"a": 3.195, "c": 31.375}, "sites": [["Mg", "3a", 0, 0, 0], ["Hf", "3b", 0, 0, 0.5], ["Zr", "6c", 0, 0, 0.2474]], "relaxed_in": "r²SCAN", "starting_structure": "a calculated one from the Alexandria database"}, "values": {"plasma_frequency_eV": 4.13, "rms_fermi_velocity_1e5_m_per_s": 3.79, "resistivity_times_mean_free_path_1e-16_ohm_m2": 11.4, "lowest_plasma_frequency_eV": 2.38, "highest_plasma_frequency_eV": 4.76, "resistivity_times_mean_free_path_along_best_axis_1e-16_ohm_m2": 8.53, "resistivity_times_mean_free_path_along_worst_axis_1e-16_ohm_m2": 34.5}, "ground_state": {"method": "r²SCAN", "program": "dft", "energy_above_hull_meV_per_atom": 82, "magnetic_order": "none"}, "notes_on_the_results": {"notes": ["The plasma frequency is 4.76 eV in the ab plane and 2.38 along c, with a root mean square of 4.13. On their own k-mesh, these sums have 1.05 states per eV and atom at the Fermi level.", "The resistivity times λ is 8.53 × 10⁻¹⁶ Ω m² in the ab plane and 34.5 along c, with a harmonic mean of 11.4."]}, "run_times": {"this_property": ["r²SCAN single point with band energies, 3 runs (4 atoms, 432 k-points): from 18 s (bands at 320 k-points) to 28 s (bands at 264 k-points) on 4 vCPUs (Intel Xeon), summing to 65 s.", "BoltzTraP2, band interpolation and Boltzmann transport, 2 runs (4 atoms, 5 bands): 4 s (111 irreducible k-points) and 5 s (264 irreducible k-points) on 4 vCPUs (Intel Xeon).", "Together these used 4.9 vCPU-minutes."]}}